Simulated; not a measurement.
{"formula": "Au9Sn", "space_group": "C2/m", "property": "plasma frequency and Fermi velocity", "method": {"name": "r²SCAN", "program": "The DFT code and BoltzTraP2 26.3.1", "known_error": "In our tests on 28 metals, its plasma frequencies missed the measured ones by 13% in the median and were mostly too high, most of all in the magnets Fe and FeSn, at 1.7 and 2.6 times the measured."}, "notes": ["BoltzTraP2 interpolated the bands from 2317 irreducible k-points. The sums over the Fermi surface are at 300 K, without spin–orbit coupling. The plasma frequency is Drude's, unscreened. All electrons are taken to have one mean free path λ, which isn't calculated. Correlations that make electrons heavier are left out."], "structure": {"cell": {"a": 9.387, "b": 4.182, "c": 9.223, "beta": 88.4}, "sites": [["Au", "2a", 0, 0, 0], ["Au", "4i", 0.1004, 0, 0.2936], ["Au", "4i", 0.2015, 0, 0.6034], ["Au", "4i", 0.2983, 0, 0.9021], ["Au", "4i", 0.4, 0, 0.1958], ["Sn", "2d", 0, 0.5, 0.5]], "relaxed_in": "r²SCAN", "starting_structure": "a calculated one, made by putting other elements into a structure from the Materials Project or the Crystallography Open Database and relaxing it with the learned potential PET-OMat"}, "values": {"plasma_frequency_eV": 6.69, "rms_fermi_velocity_1e5_m_per_s": 10.3, "resistivity_times_mean_free_path_1e-16_ohm_m2": 11.8, "lowest_plasma_frequency_eV": 6.21, "highest_plasma_frequency_eV": 7.09, "resistivity_times_mean_free_path_along_best_axis_1e-16_ohm_m2": 10.6, "resistivity_times_mean_free_path_along_worst_axis_1e-16_ohm_m2": 13.5}, "ground_state": {"method": "r²SCAN", "program": "dft", "energy_above_hull_meV_per_atom": 32, "magnetic_order": "none"}, "notes_on_the_results": {"notes": ["The plasma frequency is 7.09 eV along b, 6.73 along [10−1] and 6.21 along [101], with a root mean square of 6.69. On their own k-mesh, these sums have 0.29 states per eV and atom at the Fermi level.", "The resistivity times λ is 10.6 × 10⁻¹⁶ Ω m² along b, 11.7 along [10−1] and 13.5 at 2° from [101], with a harmonic mean of 11.8."]}, "run_times": {"this_property": ["r²SCAN single point with band energies, 9 runs (10 atoms, 288 k-points): from 12 s (bands at 124 k-points) to 29 s (bands at 773 k-points) on 16 vCPUs, summing to 3.4 min.", "BoltzTraP2, band interpolation and Boltzmann transport, 4 runs (10 atoms, 7 bands): from 15 s (791 irreducible k-points) to 35 s (2,317 irreducible k-points) on 4 vCPUs (AMD EPYC), summing to 87 s.", "Together these used 60 vCPU-minutes."]}}